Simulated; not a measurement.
{"formula": "Cs2Hg2ThS5", "space_group": "P2/c", "property": "electric field gradients and quadrupole couplings", "method": {"name": "r²SCAN+rVV10", "program": "dft", "known_error": "These runs use's own PAW data, which differ from the ground state's."}, "notes": ["The gradients are for atoms at rest. Vzz is the tensor's principal value of largest size. A coupling is the size of eQVzz/h, for the isotope's tabulated quadrupole moment Q (Stone, IAEA, INDC(NDS)-0833, 2021). A site's number counts its element's sites in the structure's order.", "Spin–orbit coupling is left out, which can move the gradients at and beside Hg and Th. In our tests it moved some heavy elements' by next to nothing, and Bi's in Bi₂Se₃ by over half.", "We haven't compared a gradient at Hg and Th with measurement, so the known error doesn't cover it.", "The remaining notes are on the crystal's structure and ground state.", "The gap in r²SCAN+rVV10 is typically 20 to 30% too narrow, by our tests."], "caution": "Some of these results are doubtful; see the notes after them.", "structure": {"cell": {"a": 9.961, "b": 4.202, "c": 15.906, "beta": 113.55}, "sites": [["Cs", "4g", 0.2563, 0.2219, 0.0503], ["Hg", "4g", 0.3566, 0.1256, 0.8076], ["Th", "2e", 0, 0.2698, 0.25], ["S", "2f", 0.5, 0.5601, 0.25], ["S", "4g", 0.0659, 0.2299, 0.6567], ["S", "4g", 0.2888, 0.2896, 0.3854]], "relaxed_in": "r²SCAN+rVV10", "starting_structure": "a guess, made by putting other elements into another crystal's structure, and relaxing or resizing it with learned potentials"}, "values": {"sites": {"Cs": {"Vzz_1e21_V_per_m2": 7.87, "asymmetry": 0.99, "isotope": "133Cs", "quadrupole_coupling_size_MHz": 0.652, "highest_NQR_line_MHz": 0.125}, "Hg": {"Vzz_1e21_V_per_m2": -53.5, "asymmetry": 0.19, "Vzz_axis": "towards a neighbouring S", "isotope": "201Hg", "quadrupole_coupling_size_MHz": 501, "highest_NQR_line_MHz": 252}, "Th": {"Vzz_1e21_V_per_m2": -14.8, "asymmetry": 0.86, "isotope": "229Th", "quadrupole_coupling_size_MHz": 1114, "highest_NQR_line_MHz": 301}, "S1": {"Vzz_1e21_V_per_m2": -15.7, "asymmetry": 0.62, "isotope": "33S", "quadrupole_coupling_size_MHz": 26.3, "highest_NQR_line_MHz": 14.0}, "S2": {"Vzz_1e21_V_per_m2": 3.42, "asymmetry": 0.03, "isotope": "33S", "quadrupole_coupling_size_MHz": 5.73, "highest_NQR_line_MHz": 2.87}, "S3": {"Vzz_1e21_V_per_m2": 13.2, "asymmetry": 0.23, "isotope": "33S", "quadrupole_coupling_size_MHz": 22.1, "highest_NQR_line_MHz": 11.2}}}, "ground_state": {"method": "r²SCAN+rVV10", "program": "dft", "energy_above_hull_meV_per_atom": 5, "magnetic_order": "none"}, "notes_on_the_results": {"notes": ["Where the asymmetry is near 1, Vzz's sign and axis say little."]}, "run_times": {"this_property": ["r²SCAN+rVV10 single point with electric field gradients (20 atoms, 60 k-points): 95 s on 4 vCPUs (Intel Xeon)."]}}